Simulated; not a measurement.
{"formula": "CrTa2Se2S4", "space_group": "R3m", "property": "surface energy and work function", "of": {"face": "(0 0 0 1)", "terminations": ["S, with Ta at 1.56 Å, S at 3.12 Å and Se at 6.28 Å beneath it as cut", "S, with Ta at 1.56 Å, S at 3.12 Å and Se at 6.29 Å beneath it as cut"]}, "method": {"name": "r²SCAN+rVV10 on a slab", "program": "dft", "known_error": "In our r²SCAN tests on four faces of Fe and Ni, work functions were 0.25 to 1.0 eV too low, and Fe's mean surface energy matched measurement; other magnets' are untested."}, "notes": ["The slab was started in the crystal's magnetic order, and no other was tried at the face.", "The surface stress is rough: in our test on one face of a metal, it went from 0.8 to 1.9 N/m with the mesh and the thickness.", "Layers, chains or molecules can stay where the learned potential left them, with forces under the limit, so the outer atoms' moves are unsure.", "The moments are sizes, for each element's outermost atoms, however deep those lie. Each is within a sphere whose radius is about 0.4 of its atom's shortest bond, so a change in that bond at the face changes the value by that alone.", "The cut breaks no bond between nearest neighbours.", "The slab's two sides differ, so its energy and stress are their means, and any pair of numbers is in the order of the terminations.", "The slab is bare and stoichiometric. A learned potential (PET-OMat) chose its cut and starting positions, from which r²SCAN+rVV10 relaxed it, with its middle held. A reconstruction may have been missed, and no other thickness was tried.", "The values leave out spin–orbit coupling.", "The remaining notes are on the crystal's structure and ground state.", "Without a U, r²SCAN+rVV10 can turn an insulating sulfide or selenide with moments into a metal, as r²SCAN did GaV₄S₈ in our tests, though most such metals had no gap in HSE06 either.", "r²SCAN+rVV10 can give a metal moments that are too large, or that the real one lacks, and can choose the wrong order."], "structure": {"cell": {"a": 3.319, "c": 56.325}, "sites": [["Cr", "3a", 0, 0, 0], ["Ta", "3a", 0, 0, 0.2217], ["Ta", "3a", 0, 0, 0.4451], ["Se", "3a", 0, 0, 0.3056], ["Se", "3a", 0, 0, 0.3611], ["S", "3a", 0, 0, 0.0841], ["S", "3a", 0, 0, 0.1395], ["S", "3a", 0, 0, 0.5274], ["S", "3a", 0, 0, 0.5827]], "relaxed_in": "r²SCAN+rVV10", "starting_structure": "a calculated one from the Alexandria database", "slab": {"atoms": 36, "thickness_A": 18.8, "surface_cell": {"a": 5.74, "b": 6.65, "gamma": 90.0}}}, "values": {"mean_surface_energy_J_per_m2": 0.19, "cleavage_energy_meV_per_A2": 23.3, "work_function_eV": [6.0, 5.99], "mean_tensile_surface_stress_averaged_over_directions_N_per_m": -0.1, "outer_atoms_move_out_from_slab_middle_A": [{"S": 0.0}, {"S": 0.0}], "moment_within_spheres_of_topmost_atoms_μB": [{"Cr": 2.17}, {"Cr": 2.17}], "their_moment_within_spheres_in_the_crystal_μB": [{"Cr": 2.17}, {"Cr": 2.17}]}, "ground_state": {"method": "r²SCAN+rVV10", "program": "dft", "energy_above_hull_meV_per_atom": 70, "magnetic_order": "ferrimagnetic"}, "notes_on_the_results": {"notes": ["Another cut of this face gives 0.19 J/m², as the mean of its two sides.", "The remaining notes are on the crystal's structure and ground state.", "The crystal's relaxation began in space group P3m1 with 9 atoms in the primitive cell, and didn't keep that symmetry.", "Its opposed Cr and Ta moments are equal, as in an antiferromagnet, and it counts as ferrimagnetic only because no symmetry relates their sites."]}, "run_times": {"this_property": ["The learned potential PET-OMat, first guess at the structure, which DFT may not use (36 atoms): 13 s on 4 vCPUs (AMD EPYC).", "The learned potential PET-OMat, screening and relaxations of candidate slabs, 2 runs: 2.0 min (at most 96 atoms, 3 faces) and 3.4 min (at most 131 atoms, 4 faces) on 16 vCPUs (AMD EPYC).", "r²SCAN+rVV10 relaxation in a fixed cell, 2 runs (36 atoms, 42 k-points, spin-polarised, cell with vacuum): 4.1 min (4 steps) and 6.1 min (2 steps) on 16 vCPUs (Intel Xeon).", "r²SCAN+rVV10 single point, 3 runs (36 atoms, spin-polarised): from 6.5 min (90 k-points, cell with vacuum) to 18 min (360 k-points) on 16 vCPUs (Intel Xeon), summing to 34 min.", "Together these used 13 vCPU-hours.", "These runs were for 2 cuts of its faces together."]}}